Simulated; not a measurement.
{"formula": "Fe7Co", "space_group": "Pmmm", "property": "plasma frequency and Fermi velocity", "method": {"name": "r²SCAN", "program": "The DFT code and BoltzTraP2 26.3.1", "known_error": "In our tests on 28 metals, its plasma frequencies missed the measured ones by 13% in the median and were mostly too high, most of all in the magnets Fe and FeSn, at 1.7 and 2.6 times the measured."}, "notes": ["BoltzTraP2 interpolated the bands from 924 irreducible k-points. The sums over the Fermi surface are at 300 K, without spin–orbit coupling. The plasma frequency is Drude's, unscreened. All electrons are taken to have one mean free path λ, which isn't calculated. Correlations that make electrons heavier are left out.", "These are the figures of the magnetic order that is given, and can change much with that order.", "The remaining notes are on the crystal's structure and ground state.", "r²SCAN puts the magnetic metals Cr, Fe and Co too low in energy beside many of their compounds, so one that has been made can seem unstable, most of all where that element is among its competing phases.", "r²SCAN can give a metal moments that are too large, or that the real one lacks, and can choose the wrong order."], "structure": {"cell": {"a": 2.843, "b": 4.039, "c": 8.081}, "sites": [["Fe", "1a", 0, 0, 0], ["Fe", "1c", 0, 0, 0.5], ["Fe", "1f", 0.5, 0.5, 0], ["Fe", "2r", 0, 0.5, 0.2542], ["Fe", "2s", 0.5, 0, 0.2482], ["Co", "1h", 0.5, 0.5, 0.5]], "relaxed_in": "r²SCAN", "starting_structure": "a calculated one from the Alexandria database"}, "values": {"plasma_frequency_eV": 6.08, "rms_fermi_velocity_1e5_m_per_s": 5.24, "resistivity_times_mean_free_path_1e-16_ohm_m2": 9.2, "lowest_plasma_frequency_eV": 5.95, "highest_plasma_frequency_eV": 6.15, "resistivity_times_mean_free_path_along_best_axis_1e-16_ohm_m2": 7.59, "resistivity_times_mean_free_path_along_worst_axis_1e-16_ohm_m2": 10.9, "spin_polarisation_of_current_percent": 55}, "ground_state": {"method": "r²SCAN", "program": "dft", "energy_above_hull_meV_per_atom": 3, "magnetic_order": "ferromagnetic"}, "notes_on_the_results": {"notes": ["The plasma frequency is 6.15 eV along a, 6.13 along b and 5.95 along c, with a root mean square of 6.08.", "The resistivity times λ is 7.59 × 10⁻¹⁶ Ω m² along a, 9.69 along b and 10.9 along c, with a harmonic mean of 9.20.", "The mean plasma frequency is 5.35 eV for the majority spin and 2.88 eV for the minority spin, which add in squares. In these sums the two spins have 0.12 and 0.48 states per eV and atom, with root-mean-square velocities of 10.2 and 2.78 × 10⁵ m/s. With one relaxation time, the current's spin polarisation is 55%, in favour of the majority spin."]}, "run_times": {"this_property": ["r²SCAN single point with band energies, 7 runs (8 atoms, 936 k-points, spin-polarised): from 17 s (bands at 308 k-points) to 24 s (bands at 368 k-points) on 16 vCPUs (AMD EPYC), summing to 2.3 min.", "BoltzTraP2, band interpolation and Boltzmann transport, 3 runs (8 atoms): from 38 s (19 bands, 924 irreducible k-points) to 49 s (18 bands, 150 irreducible k-points) on 4 vCPUs (Intel Xeon), summing to 2.2 min.", "Together these used 46 vCPU-minutes."]}}